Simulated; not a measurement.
{"formula": "Ca3Al2As4", "space_group": "C2/c", "property": "point defect", "of": {"defect": "Si on Al's site"}, "method": {"name": "DD-RSH-CAM supercell at one k-point, with the atoms held where r²SCAN left them after a search in PBEsol, and corrected for its size", "program": "VASP 6.6.1, with our DFT code for the band gap and the permittivities, and pydefect 0.10.1 for the correction", "known_error": "Seventeen donors' levels were 0.19 eV from measured ones on average, but the six deeper than 0.1 eV were 0.4 off and the worst 1.7."}, "notes": ["Charges from +1 to −1 were calculated, in a supercell of 54 atoms whose images lie 10.1 Å apart. There, at one mean-value k-point, away from Γ, VASP relaxed nine defect structures with PBEsol, and then, with r²SCAN, the best at each charge that the defect held. A relaxation stops, often at its first step in the second functional, once it is predicted to gain under 4 meV more in the first or 8 meV in the second, and that gain is counted. One that runs out of steps may have up to 50 meV left. The size correction (after Kumagai and Oba) uses a static permittivity of 14 to 24 by axis.", "Only the nearest neighbours are listed, so longer bonds may be left out.", "The remaining notes are on the crystal's structure and ground state.", "The gap in r²SCAN is typically 20 to 30% too narrow, by our tests."], "caution": "Some of these results are doubtful; see the notes after them.", "structure": {"cell": {"a": 12.982, "b": 10.108, "c": 6.636, "beta": 90.79}, "sites": [["Ca", "4e", 0, 0.0988, 0.25], ["Ca", "8f", 0.1214, 0.372, 0.9758], ["Al", "8f", 0.2038, 0.1241, 0.5891], ["As", "8f", 0.1115, 0.3294, 0.4763], ["As", "8f", 0.1544, 0.088, 0.9381]], "relaxed_in": "r²SCAN", "starting_structure": "a calculated one from the Materials Project"}, "values": {"host_band_gap_eV": 1.87, "stable_charges": [1, 0, -1], "transition_levels": [{"charges": "+1/0", "above_valence_band_eV": 1.48, "below_conduction_band_eV": 0.39}, {"charges": "0/-1", "above_valence_band_eV": 1.53, "below_conduction_band_eV": 0.34}]}, "ground_state": {"method": "r²SCAN", "program": "our DFT code", "energy_above_hull_meV_per_atom": 0, "magnetic_order": "none"}, "notes_on_the_results": {"notes": ["VASP then ran DD-RSH-CAM on three of the defect's structures and on the perfect cell, with the atoms held. Those are the states that were stable in r²SCAN or might become so, and the hybrid hasn't tested any other charge. The valence-band top is the perfect cell's highest level, moved by r²SCAN's step from its k-point to the true top, and the gap of 1.9 eV is DD-RSH-CAM's by our DFT code. DD-RSH-CAM's share of exact exchange falls from 100% at short range to 12% at long range, which is the inverse of the crystal's electronic permittivity, and is half way between at 0.4 Å.", "As the Fermi level rises through the gap, the defect's charge goes from +1 to 0, then −1. (+1/0) lies 1.48 eV above the valence-band top and 0.39 eV below the conduction-band bottom. (0/−1) lies 1.53 eV above the valence-band top and 0.34 eV below the conduction-band bottom.", "Counting from the valence-band top, the study from r²SCAN's energies, in HSE06's gap of 1.7 eV, has (+1/0) at 1.34 eV; (0/−1) at 1.41 eV. That puts (+1/0) 0.39 eV and (0/−1) 0.32 eV below HSE06's conduction-band bottom.", "At a charge of +1, it has 4 As at 2.35 to 2.41 Å, where Al had 4 As at 2.44 to 2.51 Å. At a charge of 0, with one unpaired electron and 33% of the atoms' spin on one Si, it has 4 As at 2.38 to 2.54 Å, where Al had 4 As at 2.44 to 2.51 Å. At a charge of −1, it has 4 As at 2.39 to 2.90 Å, where Al had 4 As at 2.44 to 2.51 Å.", "The charge 0 is stable by only 0.03 eV, which is within this method's error, so it may not be stable at all.", "Another form of this crystal is 4 meV per atom lower, so this one may be unstable to a distortion that this supercell can't hold."]}, "run_times": {"this_property": ["Our DFT code, r²SCAN DFPT permittivity and Born charges with their ground state (18 atoms, 54 k-points, further k-points of its own for the field's response): 91 s on 16 vCPUs (AMD EPYC).", "Our DFT code, RPA@r²SCAN dielectric matrix at one q-point with its ground state (18 atoms, 2 k-points, 1,816 empty bands, 150 eV screening cutoff): 81 s on 16 vCPUs (AMD EPYC).", "Our DFT code, DD-RSH-CAM single point (18 atoms, 36 k-points): 2.3 min on 32 vCPUs (AMD EPYC).", "Our DFT code, DD-RSH-CAM's screened stand-in single point with band energies (18 atoms, 36 k-points, bands at 1 k-point): 2.4 min on 32 vCPUs (AMD EPYC).", "Our DFT code, r²SCAN single point (18 atoms, 24 k-points): 9 s on 4 vCPUs (AMD EPYC).", "Our DFT code, HSE06 single point with band energies (18 atoms, 36 k-points, bands at 1 k-point): 2.3 min on 32 vCPUs (AMD EPYC).", "Our DFT code, r²SCAN single point with band energies (18 atoms, 50 k-points, bands at 4 k-points): 15 s on 4 vCPUs (AMD EPYC).", "Our DFT code, r²SCAN DFPT Γ-point phonons, permittivity and Born charges with their ground state (18 atoms, 54 k-points, further k-points of its own for the field's response): 3.0 min on 16 vCPUs (AMD EPYC).", "pydefect, finite-size charge corrections, 10 runs: 2 to 3 s each on 4 vCPUs (Intel Xeon), summing to 22 s.", "Its runs, timed or not, include those on the perfect crystal, and the semilocal search for the defect's structures."]}}